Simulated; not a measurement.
{"formula": "NiCuAu2", "space_group": "Cmmm", "property": "orbital make-up of the electronic states", "method": {"name": "r²SCAN, with Löwdin's projections of the states", "program": "our DFT code", "known_error": "In our tests on 61 crystals, our DFT code and VASP agreed within 0.05 eV on a centre and 1 point on a share nine times in ten, but another choice of orbitals often changes a share by 10 to 60% of itself, and typically moves a centre by 0.1 eV, or by 0.3 for an early metal's d and 0.7 for a metal's p."}, "notes": ["Our DFT code projects the states on free atoms' orbitals, made orthogonal by Löwdin's method, and our own script averages over energy, so counts and shares are approximate.", "A shell's centre is the mean energy of the middle 80% of its filled states, over all its element's atoms, and its marks are the means around their 10% and 90% points. Its count includes its share of the bonds, so a formally empty shell has one too.", "Energies are from the Fermi level, and states are counted down to −12 eV. A shell may have gaps between its marks, so its centre is a mean and needn't be a level. Weight in a distant band can pull a mark far out, and the centre too.", "Densities of states are of both spins, and are converged to about 5%, except beside narrow peaks and in dips. Those at the Fermi level are averaged over about 0.1 eV, so beside a steep edge they take in its tail.", "The rest of the states lies in shells that aren't named, such as most elements' outer s, or in no orbital, as between the atoms. Most metals' empty p shells aren't projected on, so their neighbours' counts and shares take in part of that weight.", "These states are calculated without spin–orbit coupling, which would split Au 5d."], "caution": "The crystal's structure or ground state is in some doubt; see the notes after the results.", "values": {"filled_shells": {"Ni 3d": {"electrons_per_atom": 8.9, "centre_eV": -1.12, "lower_mark_eV": -3.3, "upper_mark_eV": -0.4}, "Cu 3d": {"electrons_per_atom": 9.8, "centre_eV": -2.46, "lower_mark_eV": -4.5, "upper_mark_eV": -1.5}, "Au 5d": {"electrons_per_atom": 9.7, "centre_eV": -4.77, "lower_mark_eV": -6.4, "upper_mark_eV": -2.2}}, "states_at_the_fermi_level_per_eV_per_atom": 0.32, "mean_states_per_eV_per_atom_in_ranges_from_the_fermi_level": {"−1.5 to 0 eV": 1.58, "−0.3 to 0 eV": 0.63, "0 to 0.3 eV": 0.38, "0 to 1.5 eV": 0.33}, "shares_at_the_fermi_level_percent": {"Ni 3d": 53, "Au 5d": 12, "Cu 3d": 4, "the rest": 31}, "states_at_the_fermi_level_per_eV_per_atom_of_its_element": {"Ni 3d": 0.67, "Cu 3d": 0.049, "Au 5d": 0.076}}, "structure": {"cell": {"a": 5.755, "b": 6.94, "c": 2.847}, "sites": [["Ni", "2a", 0, 0, 0], ["Cu", "2b", 0.5, 0, 0], ["Au", "4f", 0.25, 0.25, 0.5]], "relaxed_in": "r²SCAN", "starting_structure": "a calculated one from the Alexandria database"}, "ground_state": {"method": "r²SCAN", "program": "our DFT code", "energy_above_hull_meV_per_atom": 62, "magnetic_order": "antiferromagnetic", "kind_of_order_is_decided_in_this_method": false}, "notes_on_the_results": {"notes": ["Within 1.5 eV of the Fermi level the density of states, per eV and atom and averaged over about 0.1 eV, is highest (2.24) at −1.05 eV. It stays above half of that from −2.78 to −0.33 eV, which reaches beyond those 1.5 eV. Within 1.5 eV of the Fermi level it is lowest (0.25) at +1.45 eV.", "The remaining notes are on the crystal's structure and ground state.", "The magnetic order is undecided, since the lowest states are too close to rank with confidence. DFT often gives a metal weak moments that the real one lacks, so this one's may not be real."]}, "run_times": {"this_property": ["Our DFT code, r²SCAN single point with density of states (16 atoms, 294 k-points, 2,028-point k-mesh for the density of states, spin-polarised): 3.0 min on 16 vCPUs (AMD EPYC)."]}}